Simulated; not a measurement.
{"formula": "SmMnSbO", "space_group": "P4/nmm", "property": "altermagnetism and spin splitting", "method": {"name": "r²SCAN", "program": "our DFT code", "known_error": "Its classing of a given order agreed with a second analysis for all 137 antiferromagnets in our tests, so it is as sure as the calculated order and structure."}, "notes": ["These values belong to the calculated collinear order, which may well not be the real one, and another order would have others.", "In the calculated order, spins are opposed in all of the Mn–Mn pairs at 2.92 Å and in none at 4.14 Å. The real crystal's pattern can be another.", "The class leaves out the moments of the 4f electrons that are held in the core, and so holds only while those have no order of their own.", "The values leave out spin–orbit coupling.", "The remaining notes are on the crystal's structure and ground state.", "Sm is calculated as trivalent, with its 4f electrons held in the core, so their moment and levels are left out. Its PAW file is pslibrary's, regenerated with an added f projector that was set by agreement with VASP.", "Sm's empty 4f level may really lie below the conduction band, and narrow the gap.", "The ground state's values with spin–orbit coupling are our DFT code's without it, plus the changes that VASP finds in r²SCAN, since our DFT code can't add it with our PAW files that hold 4f electrons in the core.", "r²SCAN can choose the wrong magnetic order, or give one to a crystal that really has none."], "caution": "The crystal's structure or ground state is in some doubt; see the notes after the results.", "values": {"is_altermagnet_without_4f_moments": false, "largest_spin_moment_within_a_sphere_without_4f_moments_μB": 4.01}, "structure": {"origin_choice": 2, "cell": {"a": 4.135, "c": 9.51}, "sites": [["Sm", "2c", 0.25, 0.25, 0.3866], ["Mn", "2a", 0.75, 0.25, 0], ["Sb", "2c", 0.25, 0.25, 0.8154], ["O", "2b", 0.75, 0.25, 0.5]], "relaxed_in": "r²SCAN", "starting_structure": "a calculated one from the Materials Project"}, "ground_state": {"method": "r²SCAN", "program": "our DFT code", "energy_above_hull_meV_per_atom": 0, "magnetic_order_without_4f_moments": "antiferromagnetic"}, "notes_on_the_results": {"notes": ["It isn't an altermagnet, since an inversion takes one spin's atoms to the other's, which makes the two spins' bands the same at every k-point. None of the orders that were searched is one.", "The remaining notes are on the crystal's structure and ground state.", "Without a U, the gap in r²SCAN of a compound with moments on an open d shell can be several times too narrow."]}}